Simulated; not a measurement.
{"formula": "Ni2SiO4", "space_group": "Fd-3m", "property": "lattice thermal conductivity", "of": {"temperature_K": 600}, "method": {"name": "the phonons' Boltzmann equation with three-phonon, four-phonon and isotope scattering but none by spins, and wave-like tunnelling between branches, on forces from r²SCAN+U", "program": "The DFT code, phono3py 4.13 and FourPhonon 1.3, with our own scripts for the force constants", "known_error": "In our test of r²SCAN near 300 K on 44 crystals that are bonded in three dimensions, it lay typically 13% above single crystals' measured values and 50% above polycrystals', and one in ten was off by a factor of 2. None of those was a metal or a magnet, or held hydrogen."}, "notes": ["The crystal is taken as perfectly ordered, and any mixing of its elements on one kind of site, as in a solid solution, would usually lower the conductivity, and greatly if their masses differ widely.", "The conductivity is a mean over directions, for the perfect lattice as it is at 0 K, whether or not that survives to this temperature.", "The force constants were fitted to the forces in 22 randomly displaced supercells, with Born charges found by perturbation theory with PBEsol+U, on the crystal as relaxed in that.", "The strongest bonds set the cubic forces' share, which says little of a loosely held atom.", "The carriers' medians are weighted by the heat that each mode carries, and that of the free path needn't be the product of the other two. These medians follow whichever modes still carry the heat, so more scattering can raise them.", "Branches are counted from the lowest at each wavevector.", "The phonons' mesh has 729 wavevectors, and a listed mode's share of the heat is that of all its equivalent wavevectors together. The modes nearest Γ also stand for the longer waves that the mesh misses, so their shares, and those of the lowest frequencies, depend on the mesh.", "Tunnelling between branches is in the conductivity, and is left out of the shares of the heat and of the medians. Tunnelling isn't calculated again for any figure in grains, with one isotope or without four-phonon scattering.", "The grains' walls are taken to scatter every phonon.", "The heat capacity and the diffusivity too are the vibrations' alone.", "Wavevectors q are in the reciprocal axes of the conventional cell.", "The remaining notes are on the crystal's structure and ground state.", "The measured crystal that matches it was made under high pressure, and may be only metastable at normal pressure.", "In our tests on oxides of divalent Mn or Ni, the gap in r²SCAN with a U was mostly too narrow, by up to 1.8 eV.", "r²SCAN+U can choose the wrong magnetic order, or give one to a crystal that really has none."], "structure": {"origin_choice": 2, "cell": {"a": 8.057}, "sites": [["Ni", "16c", 0, 0, 0], ["Si", "8b", 0.375, 0.375, 0.375], ["O", "32e", 0.2563, 0.2563, 0.2563]], "relaxed_in": "r²SCAN+U (U = 2.4 eV on Ni)", "starting_structure": "a measured one from the Crystallography Open Database"}, "values": {"conductivity_W_per_m_K": 13, "isotopically_pure_conductivity_W_per_m_K": 13, "conductivity_in_100_nm_grains_W_per_m_K": 8.1, "lattice_thermal_diffusivity_mm2_per_s": 3.2, "isochoric_heat_capacity_MJ_per_m3_K": 3.98, "heat_carriers": {"median_free_path_nm": 48, "median_speed_km_per_s": 4.2, "median_lifetime_ps": 10, "percent_of_heat_capacity_that_carries_half_the_heat": 0.66}, "frequency_below_which_heat_is_carried_cm-1": {"50%": 96, "90%": 225}, "percent_of_heat_by_frequency_cm-1": {"0 to 50": 13, "50 to 100": 37, "100 to 150": 28, "150 to 200": 9, "200 to 250": 5, "250 to 300": 2, "300 to 350": 2, "over 350": 3}, "percent_of_heat_by_branch": {"1": 34, "2": 23, "3": 26, "4": 1, "5": 1, "6": 2, "7 to 42": 12}, "modes_that_carry_the_most_heat": [{"branch": 3, "at": "q = (1/9, 1/9, 1/9)", "equivalent_wavevectors": 8, "frequency_cm-1": 66, "speed_km_per_s": 8.1, "lifetime_ps": 34, "percent_of_heat": 11.5}, {"branch": 1, "at": "q = (2/9, 2/9, 0)", "equivalent_wavevectors": 12, "frequency_cm-1": 58, "speed_km_per_s": 4.4, "lifetime_ps": 34, "percent_of_heat": 4.1}, {"branch": 1, "at": "q = (1/3, 1/9, 1/9)", "equivalent_wavevectors": 24, "frequency_cm-1": 67, "speed_km_per_s": 4.2, "lifetime_ps": 20, "percent_of_heat": 3.9}, {"branch": 1, "at": "q = (2/9, 0, 0)", "equivalent_wavevectors": 6, "frequency_cm-1": 41, "speed_km_per_s": 4.4, "lifetime_ps": 54, "percent_of_heat": 3.8}, {"branch": 2, "at": "q = (2/9, 0, 0)", "equivalent_wavevectors": 6, "frequency_cm-1": 41, "speed_km_per_s": 4.4, "lifetime_ps": 54, "percent_of_heat": 3.8}, {"branch": 3, "at": "q = (2/9, 2/9, 0)", "equivalent_wavevectors": 12, "frequency_cm-1": 105, "speed_km_per_s": 7.6, "lifetime_ps": 11, "percent_of_heat": 3.7}, {"branch": 3, "at": "q = (2/9, 0, 0)", "equivalent_wavevectors": 6, "frequency_cm-1": 76, "speed_km_per_s": 8.1, "lifetime_ps": 13, "percent_of_heat": 3.1}, {"branch": 3, "at": "q = (1/3, 1/9, 1/9)", "equivalent_wavevectors": 24, "frequency_cm-1": 123, "speed_km_per_s": 7.5, "lifetime_ps": 4.6, "percent_of_heat": 2.8}], "heat_capacity_weighted_anharmonic_linewidth_percent_of_frequency": 2.4, "cubic_forces_at_classical_thermal_displacements_percent_of_harmonic": 20, "four_phonon_percent_of_heat_carrying_phonons_scattering": 7, "tunnelling_percent_of_conductivity": 5}, "ground_state": {"method": "r²SCAN+U", "program": "dft", "energy_above_hull_meV_per_atom": 0, "magnetic_order": "antiferromagnetic"}, "notes_on_the_results": {"notes": ["The forces are those of the antiferromagnetic state that was calculated, at 0 K. Its spins then have less symmetry than the crystal, so the fit averages the force constants over their domains, and misses the harmonic forces by 0.8%. Heat that the spins carry is left out, and so is their scattering of phonons. That scattering would lower the lattice's part, above all where the spins are disordered. In our test at 300 K, MnF₂, MnO and MnTe, and NiO and Fe₂O₃ with a U, came out at 0.7 to 1.4 times their measured conductivities, but Cr₂O₃ at 3.4 times.", "The conductivity would be 7% higher without four-phonon scattering, and unchanged in the relaxation-time approximation.", "Our own correction for the longest sound waves, which phono3py's mesh samples poorly, gives 13% of the conductivity.", "A separate calculation of its harmonic spectrum, by frozen waves, found no imaginary mode at its own wavevectors."]}, "run_times": {"this_property": ["Drawing of randomly displaced supercells: 1 s on 4 vCPUs (AMD EPYC).", "r²SCAN+U single point, 26 runs (spin-polarised): from 62 s (84 atoms, 6 k-points) to 9.1 min (140 atoms, 6 k-points) on 16 vCPUs (AMD EPYC), summing to 85 min.", "PBEsol+U single point, 2 runs (28 atoms, spin-polarised): 25 s (36 k-points) and 85 s (150 k-points) on 4 vCPUs (AMD EPYC).", "PBEsol+U relaxation (28 atoms, 36 k-points, spin-polarised, 4 steps): 42 s on 16 vCPUs (Intel Xeon).", "PBEsol+U single point with band energies, 2 runs (28 atoms, 150 k-points, spin-polarised): 24 s (bands at 6 k-points) and 46 s (bands at 44 k-points) on 16 vCPUs (AMD EPYC).", "PBEsol+U DFPT permittivity and Born charges with their ground state (28 atoms, 36 k-points, 144-point k-mesh for the field's response in a reduced basis, spin-polarised): 3.7 min on 16 vCPUs (Intel Xeon).", "phono3py and FourPhonon, phonon Boltzmann transport with three-phonon scattering and randomly sampled four-phonon processes, after a fit of force constants to given forces (14 atoms, 729 three-phonon q-points): 73 s on 16 vCPUs (Intel Xeon).", "Together these used 25 vCPU-hours."]}}